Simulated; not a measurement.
{"formula": "TlMo3Se3", "space_group": "P6_3/m", "property": "surface energy and work function", "of": {"face": "(1 0 -1 0)", "termination": "Se, with Tl at 0.21 Å beneath it as cut"}, "method": {"name": "r²SCAN on a slab", "program": "dft", "known_error": "In our r²SCAN tests, work functions were 0.2 eV too low on average and up to 0.7 (37 faces of 16 crystals), and five elements' mean surface energies within 21% of measurement; compounds' are untested."}, "notes": ["The surface stress is rough: in our test on one face of a metal, it went from 0.8 to 1.9 N/m with the mesh and the thickness.", "The cut breaks 14.6 Tl–Se (3.47 to 3.52 Å) bonds per nm², for the two new faces together.", "The slab is bare and stoichiometric. A learned potential (PET-OMat) chose its cut and starting positions, from which r²SCAN relaxed it. A reconstruction may have been missed, and no other thickness was tried.", "The values leave out spin–orbit coupling."], "caution": "Some of these results are doubtful; see the notes after them.", "values": {"surface_energy_J_per_m2": 0.14, "work_function_eV": 3.8, "tensile_surface_stress_averaged_over_directions_N_per_m": 0.2, "outer_atoms_move_out_from_slab_middle_A": {"Se": -0.01}}, "structure": {"cell": {"a": 9.14, "c": 4.492}, "sites": [["Tl", "2c", "1/3", "2/3", 0.25], ["Mo", "6h", 0.0313, 0.1799, 0.25], ["Se", "6h", 0.3598, 0.2957, 0.25]], "relaxed_in": "r²SCAN", "starting_structure": "a calculated one from the Materials Project", "slab": {"atoms": 28, "thickness_A": 15.8, "surface_cell": {"a": 4.49, "b": 9.14, "gamma": 90.0}}}, "ground_state": {"method": "r²SCAN", "program": "dft", "energy_above_hull_meV_per_atom": 0, "magnetic_order": "none"}, "notes_on_the_results": {"notes": ["The surface energy is so low that long-range dispersion forces, which r²SCAN lacks, may add much to it.", "The atoms of so soft a crystal can stay where the learned potential left them, with forces under the limit, so the outer atoms' moves are unsure.", "The remaining notes are on the crystal's structure and ground state.", "The ground state's bands, in r²SCAN, touch or overlap only slightly, and that functional can close a real gap."]}, "run_times": {"this_property": ["The learned potential PET-OMat, first guess at the structure, which DFT may not use (14 atoms): 11 s on 4 vCPUs (AMD EPYC).", "The learned potential PET-OMat, screening and relaxations of candidate slabs, 4 runs: from 58 s (at most 128 atoms, 1 face) to 4.7 min (at most 128 atoms, 13 faces) on 16 vCPUs, summing to 12 min.", "r²SCAN relaxation in a fixed cell, 3 runs (cell with vacuum): from 38 s (28 atoms, 36 k-points, 4 steps) to 2.0 min (56 atoms, 18 k-points, 5 steps) on 16 vCPUs (AMD EPYC), summing to 3.7 min.", "r²SCAN single point, 6 runs: from 32 s (14 atoms, 780 k-points) to 2.5 min (56 atoms, 39 k-points, cell with vacuum) on 16 vCPUs (AMD EPYC), summing to 6.0 min.", "r²SCAN single point with band energies, 3 runs (cell with vacuum): from 66 s (28 atoms, 78 k-points, bands at 21 k-points) to 2.9 min (56 atoms, 39 k-points, bands at 15 k-points) on 16 vCPUs (AMD EPYC), summing to 5.6 min.", "Together these used 7.2 vCPU-hours.", "These runs were for 3 cuts of its faces together."]}}